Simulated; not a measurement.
{"formula": "Na3Zn2PdO6", "space_group": "C2/m", "property": "Bader charges", "method": {"name": "r²SCAN, with Bader's analysis of the density", "program": "our DFT code", "known_error": "In our tests on over 100 crystals, our DFT code's and VASP's mean charges of an element differed by 0.01 e in the median, and by about 0.3 e at most, in perchlorates, where our DFT code's match a calculation with all the electrons."}, "notes": ["A Bader charge is not an oxidation state: in a salt it's usually smaller, and in an alloy it also counts how the atoms share the space.", "Our own script averages the atoms' charges, and gives any maximum of the density on a bond between two like atoms of a non-metal or metalloid to those atoms.", "Electrons between the atoms, as in an electride, count as an atom's unless the density has a maximum there.", "The remaining notes are on the crystal's structure and ground state.", "Without a U, r²SCAN can turn an insulating oxide or halide with moments into a metal.", "r²SCAN can give a metal moments that are too large, or that the real one lacks, and can choose the wrong order."], "structure": {"cell": {"a": 5.321, "b": 9.208, "c": 5.542, "beta": 108.84}, "sites": [["Na", "2a", 0, 0, 0], ["Na", "4g", 0, 0.3302, 0], ["Zn", "4h", 0, 0.1669, 0.5], ["Pd", "2d", 0, 0.5, 0.5], ["O", "4i", 0.2492, 0, 0.7037], ["O", "8j", 0.2279, 0.3401, 0.7056]], "relaxed_in": "r²SCAN", "starting_structure": "a calculated one from the Alexandria database"}, "values": {"mean_charges_e": {"Na": 0.86, "Zn": 1.36, "Pd": 1.5, "O": -1.13}, "mean_basin_volumes_Å3": {"Na": 7.6, "Zn": 8.8, "Pd": 10.8, "O": 12.9}}, "ground_state": {"method": "r²SCAN", "program": "our DFT code", "energy_above_hull_meV_per_atom": 18, "magnetic_order": "ferromagnetic", "kind_of_order_is_decided_in_this_method": false}, "notes_on_the_results": {"notes": ["The remaining notes are on the crystal's structure and ground state.", "The ground state's Fermi level lies about 0.3 eV below a gap of about 1.9 eV, with 1 hole between them for every 12 atoms."]}, "run_times": {"this_property": ["Our DFT code, r²SCAN single point with Bader charges (12 atoms, 800 k-points, spin-polarised): 72 s on 16 vCPUs (Intel Xeon)."]}}